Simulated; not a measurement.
{"formula": "PtAgAu2Sn6", "space_group": "P2_1/c", "property": "Mössbauer parameters", "of": {"nucleus": "119Sn"}, "method": {"name": "r²SCAN", "program": "dft", "known_error": "In our tests its isomer shifts missed 27 measured ones by 0.12 mm/s on average, and its splittings were typically a quarter off, and too large for tin(II)."}, "notes": ["The parameters are for atoms at rest. Velocities are for the γ ray of 23.87 keV. The splitting has the sign of eQVzz, for the excited level's tabulated quadrupole moment Q of −132 mb (Stone, IAEA, INDC(NDS)-0833, 2021). A site's number counts its element's sites in the structure's order.", "The isomer shift is against CaSnO₃ or SnO₂, from the density at the nucleus by a straight line that is fitted to the measured shifts of 27 sites. How well it ranks similar crystals hasn't been tested.", "Spin–orbit coupling is left out, which can move the gradients at and beside Pt, Au and Sn. In our tests it moved some heavy elements' by next to nothing, and Bi's in Bi₂Se₃ by over half.", "Where the asymmetry is near 1, the signs and Vzz's axis say little.", "The remaining notes are on the crystal's structure and ground state.", "r²SCAN puts grey tin, the reference for Sn, about 0.1 eV per atom too far below white tin, the metal (against the real difference in Mehl et al., arXiv:2010.07168). So a metal's formation energy can be about 0.1 eV too high for each Sn atom, as our fit to measured intermetallics also finds, with a wide scatter. That changes its energy above the hull only where elemental Sn is a competing phase."], "values": {"sites": {"Sn1": {"isomer_shift_mm_per_s": 2.45, "quadrupole_splitting_mm_per_s": 1.19, "Vzz_1e21_V_per_m2": -14.3, "asymmetry": 0.23, "Vzz_axis": "at 14° to its shortest bond (to Pt)"}, "Sn2": {"isomer_shift_mm_per_s": 2.38, "quadrupole_splitting_mm_per_s": 1.08, "Vzz_1e21_V_per_m2": -12.0, "asymmetry": 0.75, "Vzz_axis": "at 13° to its shortest bond (to Pt)"}, "Sn3": {"isomer_shift_mm_per_s": 2.34, "quadrupole_splitting_mm_per_s": -1.57, "Vzz_1e21_V_per_m2": 17.1, "asymmetry": 0.83, "Vzz_axis": "at 87° to its shortest bond (to Pt)"}}, "mean_isomer_shift_mm_per_s": 2.39}, "structure": {"cell": {"a": 7.242, "b": 6.588, "c": 12.058, "beta": 125.02}, "sites": [["Pt", "2a", 0, 0, 0], ["Ag", "2d", 0.5, 0, 0.5], ["Au", "4e", 0.242, 0.1768, 0.7679], ["Sn", "4e", 0.072, 0.1461, 0.42], ["Sn", "4e", 0.2129, 0.6591, 0.3961], ["Sn", "4e", 0.4039, 0.5449, 0.736]], "relaxed_in": "r²SCAN", "starting_structure": "a calculated one from the Alexandria database"}, "ground_state": {"method": "r²SCAN", "program": "dft", "energy_above_hull_meV_per_atom": 86, "magnetic_order": "none"}, "notes_on_the_results": {"notes": ["By Löwdin's projections, Sn1's valence shell holds 1.64 s and 2.55 p electrons, of which the p orbital along the axis of Vzz holds 0.93 electrons, and the two across it 0.81 each on average; Sn2's valence shell holds 1.64 s and 2.55 p electrons, of which the p orbital along the axis of Vzz holds 0.92 electrons, and the two across it 0.82 each on average; Sn3's valence shell holds 1.65 s and 2.57 p electrons, of which the p orbital along the axis of Vzz holds 0.72 electrons, and the two across it 0.93 each on average. These counts move charge from anions to cations, so they compare only between sites with like neighbours, and to about 0.03 electron. In our tests such counts followed large changes of a gradient, but not always those of about 10%. In a few test crystals an s electron was worth about +3.6 mm/s of shift, and a p electron −0.4."]}, "run_times": {"this_property": ["r²SCAN single point with electric field gradients, 2 runs (20 atoms): 39 s (200 k-points) and 1.8 min (420 k-points) on 16 vCPUs (Intel Xeon).", "r²SCAN single point (20 atoms, 200 k-points): 32 s on 16 vCPUs (AMD EPYC).", "Together these used 48 vCPU-minutes."]}}